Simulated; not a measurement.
{"formula": "Zr3Nb", "space_group": "Cmcm", "property": "relaxed structure and formation energy", "method": {"name": "r²SCAN", "program": "dft", "known_error": "On alloys and other crystals with few anions or none in our tests, it missed measured formation enthalpies by 0.05 eV per atom and volumes by 1.5% on average. Its competing phases and elements may have used any of our builds. Put on one zero, their energies agreed within 0.13 meV per atom in nine of ten, but about one magnetic run in fifty ended in another state."}, "notes": ["A learned potential took the relaxation's first steps, and DFT finished it. No distortion of lower symmetry was looked for, except any that an order of spins or orbitals brings, so the crystal may be unstable against one.", "The hull is built from a list of measured and predicted phases of these elements, in the same method. Most of those were relaxed by a learned potential and then loosely by DFT, which in a few left the potential's cell as it was.", "In our tests the cohesive energies of 22 transition metals missed by 0.4 eV per atom on average, and a compound carries its elements' errors in proportion.", "The states at the Fermi level are averaged over about 0.1 eV.", "A label such as Zr1 counts that element's sites, in the structure's order.", "The formation energy is relative to ω-Zr (lower in r²SCAN than its usual form) and bcc Nb.", "Our list of phases has no other structure of this formula, so none was compared."], "structure": {"cell": {"a": 7.955, "b": 9.373, "c": 4.718}, "sites": [["Zr", "4c", 0, 0.1151, 0.25], ["Zr", "8g", 0.2155, 0.3845, 0.25], ["Nb", "4c", 0, 0.6702, 0.25]], "relaxed_in": "r²SCAN", "before_relaxation": {"source": "a calculated one from the Alexandria database", "space_group": "Cmcm", "cell": {"a": 7.708, "b": 9.533, "c": 4.768}, "sites": [["Zr", "4c", 0, 0.121, 0.25], ["Zr", "8g", 0.2211, 0.3844, 0.25], ["Nb", "4c", 0, 0.6612, 0.25]]}}, "values": {"formation_energy_eV_per_atom": 0.085, "energy_above_hull_meV_per_atom": 85, "cohesive_energy_eV_per_atom": 5.79, "band_gap_eV": 0.0, "states_at_fermi_level_per_eV_per_atom": 1.09, "unenhanced_sommerfeld_coefficient_mJ_per_K2_per_mol_of_atoms": 2.56, "density_g_per_cm3": 6.92, "volume_Å3_per_atom": 21.99, "magnetic_order": "none", "dimensions_of_bonding": 3, "is_polar": false, "nearest_neighbours_Å": {"Zr–Nb": 2.96, "Zr–Zr": 3.05}, "neighbours": {"Zr1": "10 Zr at 3.05 to 3.27 Å and 2 Nb at 3.10 Å [cuboctahedron]", "Zr2": "4 Nb (2 at 2.96, 1 at 3.03 and 1 at 3.18 Å) and 9 Zr at 3.05 to 3.50 Å", "Nb": "10 Zr at 2.96 to 3.18 Å"}, "shortest_distances_of_other_pairs_Å": {"Nb–Nb": 3.97}, "lowest_mixture_of_other_formulas": [{"formula": "Zr", "share_of_atoms": 0.75}, {"formula": "Nb", "share_of_atoms": 0.25}], "energy_above_that_mixture_meV_per_atom": 85}, "measured": ["Measured on Nb0.25Zr0.75 (alloy, Im-3m): Sommerfeld coefficient 6.7 mJ/(K²·mol of atoms) (polycrystal, arc-melted, annealed at 1000 C)."], "notes_on_the_results": {"notes": ["No lower state came from starting with parallel or opposed spins."]}, "run_times": {"relaxation_and_ground_state": ["The learned potential PET-MAD, first guess at the structure, which DFT may not use (8 atoms): 14 s on 4 vCPUs (AMD EPYC).", "r²SCAN single point, 14 runs (8 atoms): from 8 s (200 k-points, light settings) to 25 s (200 k-points, spin-polarised, light settings) on 4 vCPUs (AMD EPYC), summing to 3.9 min.", "r²SCAN single point, 4 runs (16 atoms, spin-polarised, light settings): from 13 s to 19 s (both of those: 96 k-points) on 16 vCPUs (AMD EPYC), summing to 67 s.", "r²SCAN relaxation (8 atoms, 200 k-points, 8 steps): 11 s on 16 vCPUs (AMD EPYC).", "r²SCAN single point with band energies (8 atoms, 250 k-points, bands at 222 k-points): 11 s on 16 vCPUs (AMD EPYC).", "Together these used 40 vCPU-minutes."]}}